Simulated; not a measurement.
{"material": "amorphous SiO₂/largely crystalline HfO₂ with an oxide layer of 75% Y and 25% Ti", "family": "dipole layers between amorphous silica and largely crystalline hafnia", "design": {"dopant": "Ti", "codopant": "Y", "share": 75}, "added_cations_1e14_per_cm2": {"Ti": 1.81, "Y": 5.44}, "method": "Learned potentials made this structure. NEP89 quenched the two films, and PET-MAD relaxed them, and then, with every mass set to 25 u, melted the middle of the stack at 5000 K, held it at 3200 K for 4.5 ps, cooled it to 1400 K in 9 ps and then to 100 K, and relaxed it. r²SCAN at 500 eV (PAW, Γ point, dipole correction) then relaxed it for up to 12 steps, towards 0.12 eV/Å. Atoms tagged 0 stayed where the potentials put them, and those tagged 2 moved as one body. The undoped stacks' and crystalline oxides' values were calculated beforehand in the DFT code, with the same PAW files. A threshold shift is the vacuum step of a blank, which is the same stack with a layer of HfO₂, less this stack's.", "check_against_measurements": "This method missed its check: for six elements, differences between mean shifts were 0.32 V off, where 0.25 was allowed and predicting no change gives 0.44. That supports a large change's direction, and not its size. The other quantities are unchecked. Measured with Ti alone, in other stacks: about +0.25 V for 1 nm of its oxide (Maeng et al., Applied Physics Letters 96, 082905, 2010). Measured with Y alone, in other stacks: −0.14 V for 0.1 nm of its oxide, and −0.22 V for 0.7 nm (Zheng et al., IEEE Transactions on Electron Devices, 2022).", "limits": "There is no silicon channel, gate metal or fixed charge, and the layer was put at the interface by hand. The potentials have no explicit long-range electrostatics. PET-MAD's energies favour large dipoles more than r²SCAN's do, so it probably exaggerates differences between layers. The slab's free faces can set its gap. The melt's height is fixed by an assumed volume for each oxide, which the added thickness mostly repeats.", "note": "This is one small glass. Its step scatters from glass to glass by 0.6 to 1.2 V, depending on the layer, so only the mean of many is a prediction. A state's shares are as the DFT code divides it among the atoms, and another division would give other shares.", "zero_of_the_shifts": "The blank only adds HfO₂ to HfO₂, which should shift nothing, yet its vacuum step lies 0.26 ± 0.05 V from that of the stack with no layer, for an unknown cause. So the zero of these shifts is unsure by about that much, and those from the blank were mostly more negative than the measured ones. This layer's mean shift is negative from the blank and positive from the stack with no layer, so the calculation doesn't show which way it moves a threshold.", "threshold_shift_of_all_cells_V": {"mean": -0.217, "standard_error": 0.07, "cells": 128, "mean_from_the_stack_with_no_layer": 0.047}, "r2SCAN": {"vacuum_step_hafnia_less_silica_eV": -1.882, "slab_gap_eV": 3.72, "highest_filled_state_shares": {"O": 0.94, "Si": 0.0, "Hf": 0.04, "Y": 0.01, "Ti": 0.0}, "lowest_empty_state_shares": {"O": 0.22, "Si": 0.0, "Hf": 0.05, "Y": 0.01, "Ti": 0.72}, "threshold_shift_V": 0.855, "largest_force_left_eV_per_angstrom": 0.118, "dopants": {"Ti": {"effective_coordination_number": 3.97, "oxygen_bond_angstrom": 1.815, "share_of_its_oxygens_on_Si": 0.12, "share_of_its_oxygens_on_Hf": 0.75}, "Y": {"effective_coordination_number": 5.27, "oxygen_bond_angstrom": 2.25, "share_of_its_oxygens_on_Si": 0.41, "share_of_its_oxygens_on_Hf": 0.62}}, "Si_O_Si_bridges": 42, "oxygens_on_one_Si": 12, "O_O_bonds": 0}, "structure_from_the_learned_potentials": {"cell_angstrom": [10.5, 10.5, 29.0], "elements": "O Si O Si O O O O O O Si O Si O O O O Si O Si O O O Si O O Si O O O O Si Si Si O O Si O Si O O O O O O O Si Si Si O Si O Si Si O Si O O O O Si O Si Si O O O O O O Si O O Hf O O O O O O O Hf O O Hf O O Hf Hf Hf Hf O O O O O Hf O O O O O Hf O Hf Hf Hf O Hf O Hf Hf O O O Hf O Hf Hf O O O O Hf O O O O O O Hf O O Hf O O Hf O O Hf Hf O O O Y Y O O Ti Y Ti O O O Y O O O Y O O O Y O O", "tags": "100011000101101101011011100110011111000111001110001001111000010000000100112112122211122211122211212112212121122112112112212212222112221121122211111111111111111111111", "positions_angstrom": [[0.749, 2.651, 10.527], [8.499, 0.38, 6.329], [6.005, 5.307, 7.922], [9.253, 5.872, 6.864], [5.092, 0.353, 13.629], [6.843, 3.57, 9.905], [2.183, 1.842, 8.11], [8.112, 10.235, 7.773], [0.698, 2.908, 6.19], [6.812, 1.075, 9.485], [9.8, 2.844, 7.037], [9.074, 5.579, 10.496], [0.981, 1.631, 9.225], [5.594, 0.103, 7.303], [4.417, 4.923, 12.562], [3.89, 10.42, 11.273], [1.512, 9.627, 7.779], [6.813, 8.474, 10.642], [10.091, 1.973, 8.373], [9.345, 6.981, 9.782], [4.449, 4.451, 9.75], [7.318, 10.379, 5.317], [8.443, 2.159, 11.372], [3.645, 4.71, 11.149], [6.462, 9.694, 11.707], [7.854, 5.862, 6.032], [1.434, 7.113, 6.015], [9.201, 1.099, 15.497], [2.886, 8.191, 9.692], [1.994, 0.681, 5.75], [9.397, 4.352, 7.403], [1.896, 7.476, 10.772], [2.265, 10.3, 11.378], [4.075, 0.698, 14.871], [2.545, 5.993, 11.093], [6.238, 9.01, 9.224], [5.011, 2.874, 6.114], [5.503, 6.865, 5.814], [4.252, 7.87, 5.822], [8.414, 8.183, 10.407], [2.099, 6.801, 14.942], [1.432, 0.267, 10.029], [9.069, 6.907, 8.128], [4.816, 9.271, 5.106], [0.408, 7.36, 10.169], [5.789, 1.794, 11.654], [7.037, 2.125, 10.666], [2.5, 8.381, 8.17], [2.096, 2.129, 6.506], [8.59, 2.023, 6.307], [5.294, 0.29, 12.035], [5.71, 4.23, 5.533], [5.738, 3.947, 8.798], [1.644, 2.555, 11.946], [8.146, 2.728, 19.973], [9.554, 10.286, 16.314], [0.92, 3.527, 13.006], [1.685, 7.072, 7.635], [0.053, 6.23, 5.896], [9.991, 10.393, 6.023], [1.025, 9.971, 6.249], [6.126, 7.146, 11.181], [6.66, 10.376, 8.485], [6.28, 5.552, 6.321], [3.852, 8.416, 7.289], [5.303, 1.534, 5.232], [3.381, 3.003, 6.08], [5.571, 2.79, 7.659], [1.128, 8.597, 5.42], [1.813, 1.003, 12.404], [5.718, 0.02, 5.68], [2.946, 6.941, 5.329], [9.762, 0.298, 18.028], [8.042, 9.498, 18.56], [6.372, 9.204, 22.074], [5.074, 0.641, 16.162], [1.324, 4.556, 16.323], [6.369, 3.957, 22.075], [2.81, 10.466, 18.273], [8.122, 3.631, 23.886], [8.121, 8.882, 23.887], [4.619, 5.071, 22.369], [9.9, 2.983, 18.229], [4.582, 2.643, 19.924], [9.93, 1.554, 19.764], [9.87, 9.205, 22.071], [1.128, 1.188, 23.834], [8.12, 10.32, 22.361], [4.525, 3.975, 18.386], [2.872, 1.361, 19.708], [1.251, 3.979, 18.375], [9.873, 1.23, 21.88], [4.622, 1.188, 23.833], [2.868, 3.958, 22.076], [6.133, 5.575, 18.039], [1.018, 0.155, 20.234], [4.622, 10.319, 22.362], [4.706, 0.149, 20.192], [1.119, 3.629, 23.894], [9.454, 8.183, 18.852], [7.972, 4.546, 13.253], [6.371, 6.481, 21.884], [2.87, 7.735, 23.465], [8.084, 5.596, 20.028], [2.87, 2.482, 23.461], [8.234, 4.107, 18.394], [9.871, 2.484, 23.462], [1.194, 2.594, 19.92], [0.679, 6.466, 16.328], [1.116, 8.882, 23.888], [1.12, 5.069, 22.368], [10.062, 6.596, 19.802], [9.937, 5.521, 18.022], [2.873, 1.235, 21.874], [8.182, 0.119, 20.258], [2.725, 6.695, 19.741], [4.616, 3.629, 23.889], [6.092, 6.663, 19.787], [5.413, 6.316, 16.254], [9.874, 3.954, 22.075], [8.114, 1.192, 23.831], [1.087, 5.21, 20.154], [1.127, 6.441, 23.837], [1.119, 10.321, 22.36], [3.344, 2.12, 14.714], [2.875, 6.485, 21.881], [2.869, 9.209, 22.079], [9.87, 6.48, 21.884], [8.122, 6.44, 23.839], [2.959, 5.229, 18.384], [6.347, 1.644, 19.842], [6.369, 1.231, 21.875], [4.622, 8.878, 23.887], [6.372, 7.732, 23.466], [6.604, 8.177, 18.575], [8.036, 3.77, 16.315], [9.871, 7.737, 23.463], [4.68, 5.252, 20.213], [4.451, 4.642, 16.115], [6.369, 2.483, 23.459], [8.123, 5.07, 22.366], [4.621, 6.438, 23.843], [1.148, 7.829, 20.264], [6.421, 2.983, 18.12], [9.485, 3.936, 11.718], [2.749, 4.123, 14.668], [7.004, 6.198, 15.098], [4.215, 7.906, 16.665], [3.391, 8.082, 14.993], [7.12, 1.495, 16.313], [8.363, 4.976, 14.967], [6.568, 0.454, 18.248], [4.364, 7.803, 19.609], [4.773, 7.176, 14.291], [6.181, 6.026, 12.9], [3.089, 9.874, 14.906], [8.032, 9.67, 16.534], [3.002, 3.241, 11.45], [0.992, 9.278, 18.458], [2.898, 2.74, 18.043], [1.649, 7.28, 17.894], [0.169, 9.125, 16.266], [4.751, 9.588, 18.115], [9.731, 6.08, 15.02], [1.898, 8.752, 11.861]]}, "structure_after_r2SCAN": {"cell_angstrom": [10.5, 10.5, 29.0], "elements": "O Si O Si O O O O O O Si O Si O O O O Si O Si O O O Si O O Si O O O O Si Si Si O O Si O Si O O O O O O O Si Si Si O Si O Si Si O Si O O O O Si O Si Si O O O O O O Si O O Hf O O O O O O O Hf O O Hf O O Hf Hf Hf Hf O O O O O Hf O O O O O Hf O Hf Hf Hf O Hf O Hf Hf O O O Hf O Hf Hf O O O O Hf O O O O O O Hf O O Hf O O Hf O O Hf Hf O O O Y Y O O Ti Y Ti O O O Y O O O Y O O O Y O O", "tags": "100011000101101101011011100110011111000111001110001001111000010000000100112112122211122211122211212112212121122112112112212212222112221121122211111111111111111111111", "positions_angstrom": [[0.725, 2.635, 10.519], [8.499, 0.38, 6.329], [6.005, 5.307, 7.922], [9.253, 5.872, 6.864], [5.109, 0.371, 13.628], [6.842, 3.573, 9.906], [2.183, 1.842, 8.11], [8.112, 10.235, 7.773], [0.698, 2.908, 6.19], [6.811, 1.071, 9.49], [9.8, 2.844, 7.037], [9.095, 5.586, 10.483], [0.979, 1.622, 9.219], [5.594, 0.103, 7.303], [4.346, 4.912, 12.552], [3.888, 10.416, 11.286], [1.512, 9.627, 7.779], [6.807, 8.48, 10.637], [10.091, 1.973, 8.373], [9.344, 6.992, 9.772], [4.449, 4.46, 9.742], [7.318, 10.379, 5.317], [8.442, 2.162, 11.374], [3.608, 4.702, 11.12], [6.461, 9.696, 11.707], [7.854, 5.862, 6.032], [1.434, 7.113, 6.015], [9.118, 1.23, 15.432], [2.885, 8.187, 9.69], [1.994, 0.681, 5.75], [9.397, 4.352, 7.403], [1.881, 7.484, 10.762], [2.262, 10.299, 11.376], [4.016, 0.722, 14.804], [2.507, 5.985, 11.065], [6.235, 9.014, 9.223], [5.011, 2.874, 6.114], [5.503, 6.865, 5.814], [4.252, 7.87, 5.822], [8.404, 8.177, 10.41], [2.022, 6.836, 14.87], [1.439, 0.26, 10.023], [9.069, 6.907, 8.128], [4.816, 9.271, 5.106], [0.398, 7.4, 10.153], [5.789, 1.797, 11.651], [7.037, 2.126, 10.662], [2.5, 8.381, 8.17], [2.096, 2.129, 6.506], [8.59, 2.023, 6.307], [5.298, 0.293, 12.032], [5.71, 4.23, 5.533], [5.738, 3.947, 8.798], [1.639, 2.547, 11.919], [8.042, 2.796, 19.904], [9.482, 10.406, 16.226], [0.932, 3.542, 12.973], [1.685, 7.072, 7.635], [0.053, 6.23, 5.896], [9.991, 10.393, 6.023], [1.025, 9.971, 6.249], [6.1, 7.155, 11.16], [6.66, 10.376, 8.485], [6.28, 5.552, 6.321], [3.852, 8.416, 7.289], [5.303, 1.534, 5.232], [3.381, 3.003, 6.08], [5.571, 2.79, 7.659], [1.128, 8.597, 5.42], [1.797, 1.002, 12.393], [5.718, 0.02, 5.68], [2.946, 6.941, 5.329], [9.666, 0.388, 17.948], [7.95, 9.577, 18.458], [6.265, 9.273, 21.995], [4.956, 0.667, 16.132], [1.247, 4.595, 16.252], [6.262, 4.027, 21.996], [2.71, 10.523, 18.209], [8.015, 3.7, 23.807], [8.015, 8.952, 23.808], [4.513, 5.141, 22.29], [9.808, 3.049, 18.17], [4.479, 2.709, 19.864], [9.831, 1.621, 19.694], [9.763, 9.275, 21.991], [1.021, 1.258, 23.755], [8.013, 10.39, 22.282], [4.43, 4.037, 18.326], [2.774, 1.418, 19.633], [1.162, 4.024, 18.309], [9.767, 1.3, 21.8], [4.515, 1.258, 23.754], [2.761, 4.028, 21.997], [6.016, 5.657, 17.967], [0.909, 0.218, 20.155], [4.515, 10.388, 22.282], [4.609, 0.211, 20.112], [1.012, 3.698, 23.815], [9.355, 8.263, 18.79], [7.926, 4.571, 13.213], [6.264, 6.551, 21.805], [2.763, 7.804, 23.386], [7.982, 5.664, 19.953], [2.763, 2.552, 23.382], [8.14, 4.17, 18.333], [9.764, 2.554, 23.383], [1.099, 2.657, 19.858], [0.606, 6.488, 16.258], [1.009, 8.952, 23.809], [1.014, 5.139, 22.289], [9.96, 6.669, 19.719], [9.837, 5.589, 17.939], [2.766, 1.305, 21.794], [8.077, 0.177, 20.176], [2.62, 6.761, 19.66], [4.51, 3.698, 23.81], [5.984, 6.74, 19.706], [5.316, 6.355, 16.175], [9.767, 4.024, 21.996], [8.007, 1.262, 23.752], [0.98, 5.277, 20.075], [1.02, 6.511, 23.758], [1.012, 10.391, 22.281], [3.307, 2.15, 14.609], [2.768, 6.554, 21.802], [2.762, 9.279, 22.0], [9.763, 6.55, 21.805], [8.016, 6.51, 23.76], [2.854, 5.281, 18.314], [6.245, 1.705, 19.764], [6.262, 1.301, 21.796], [4.515, 8.948, 23.808], [6.265, 7.802, 23.387], [6.519, 8.257, 18.515], [7.945, 3.817, 16.263], [9.764, 7.807, 23.384], [4.58, 5.326, 20.141], [4.36, 4.682, 16.063], [6.262, 2.553, 23.38], [8.016, 5.14, 22.287], [4.514, 6.508, 23.764], [1.048, 7.898, 20.186], [6.317, 3.057, 18.061], [9.474, 3.946, 11.709], [2.694, 4.149, 14.607], [6.921, 6.219, 15.048], [4.13, 7.963, 16.566], [3.313, 8.115, 14.895], [7.02, 1.542, 16.23], [8.294, 5.021, 14.923], [6.471, 0.522, 18.165], [4.258, 7.864, 19.513], [4.69, 7.174, 14.219], [6.12, 6.019, 12.859], [3.018, 9.91, 14.777], [7.953, 9.784, 16.439], [2.988, 3.217, 11.38], [0.884, 9.346, 18.372], [2.803, 2.793, 17.981], [1.543, 7.336, 17.819], [0.1, 9.254, 16.177], [4.651, 9.647, 18.033], [9.643, 6.155, 14.963], [1.896, 8.749, 11.861]]}, "run_times": ["melt and quench of 2 cells with the learned potential PET-MAD, 64 runs (165 atoms): 2,120 to 9,281 s each on 4 vCPUs (AMD EPYC, Intel Xeon).", "r²SCAN relaxation, 128 runs (165 atoms): 113 to 1,138 s each on 16 vCPUs (AMD EPYC, Intel Xeon).", "HSE06 single point, 4 runs (165 atoms): 720 to 931 s each on 16 vCPUs (Intel Xeon)."]}